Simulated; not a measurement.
{"formula": "FeIr4ZnGa2", "space_group": "P4/mmm", "property": "magnetic ground state among collinear orders", "method": {"name": "r²SCAN", "program": "dft", "known_error": "On metals of V to Ni other than oxides and halides in our tests, it told rightly whether a magnet has a net moment or is an antiferromagnet in 82 of 96, made strong magnets' net moments 14% too large on average, and gave moments to 13 of 22 that have no magnetic order. Its competing phases and elements may have used any of our builds. Put on one zero, their energies agreed within 0.13 meV per atom in nine of ten, but about one magnetic run in fifty ended in another state."}, "notes": ["The moments are spins alone, and a site's is that within a sphere whose radius is about 0.4 of its atom's shortest bond.", "The values with spin–orbit coupling rest on a further run, with no atom moved and the spins started along c. All the others leave it out.", "The polarisation is averaged over about 0.1 eV.", "Moments that are too large can reverse the polarisation's sign, as they do in iron.", "In our tests r²SCAN made most magnetic metals' net moments too large, a few by over half. A weak moment can be several times too large, and even a large one may not be real."], "caution": "Some of these results are doubtful; see the notes after them.", "values": {"magnetic_order": "ferromagnetic", "kind_of_order_is_decided_in_this_method": true, "net_moment_μB_per_formula_unit": 4.43, "magnetisation_T": 0.47, "site_moments_μB": {"Fe": 3.42, "Ir": 0.27}, "spin_polarisation_at_fermi_level_percent": 31, "with_spin_orbit": {"sizes_of_spin_moments_μB": {"Fe": 3.41, "Ir": 0.26}, "net_spin_moment_μB_per_formula_unit": 4.42}, "without_it_on_the_same_k_points": {"sizes_of_spin_moments_μB": {"Fe": 3.42, "Ir": 0.27}, "net_spin_moment_μB_per_formula_unit": 4.47}, "list_of_orders": [{"order": "parallel spins", "energy_meV_per_magnetic_atom": 0}, {"order": "spins opposed in none of the Fe–Fe pairs at 4.26 Å and half at 6.00 Å", "energy_meV_per_magnetic_atom": 25}, {"order": "spins opposed in none of the Fe–Fe pairs at 4.26 Å and all at 6.00 Å", "energy_meV_per_magnetic_atom": 55}, {"order": "spins opposed in all of the Fe–Fe pairs at 4.26 Å and none at 6.00 Å", "energy_meV_per_magnetic_atom": 76}]}, "structure": {"cell": {"a": 4.259, "c": 6.011}, "sites": [["Fe", "1a", 0, 0, 0], ["Ir", "4i", 0, 0.5, 0.248], ["Zn", "1d", 0.5, 0.5, 0.5], ["Ga", "1b", 0, 0, 0.5], ["Ga", "1c", 0.5, 0.5, 0]], "relaxed_in": "r²SCAN", "starting_structure": "a calculated one from the Open Quantum Materials Database"}, "ground_state": {"method": "r²SCAN", "program": "dft", "energy_above_hull_meV_per_atom": 0}, "notes_on_the_results": {"notes": ["By their coarse meshes of k-points, the list's energies can be several meV off.", "This is the lowest state found from eight collinear starts. The list's distances and energies, per Fe, are from rougher runs with fewer k-points, on the structure relaxed from parallel spins. With the two compared states relaxed and with the full k-points, the best other state of short period (spins opposed in none of the pairs at 4.26 Å and all at 6.00 Å) lies 57 meV per Fe higher. An order that turns over less often, as with two layers up and two down, or unevenly, as with one spin in four, lies closer to parallel spins, at +28 meV per Fe with the full k-points, but isn't counted as the best other state. The list leaves out further states, from +107 up."]}}